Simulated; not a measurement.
{"formula": "Cs2LiYCl6", "space_group": "Fm-3m", "property": "spin–orbit splittings at the band edges", "method": {"name": "r²SCAN with spin–orbit coupling", "program": "dft", "known_error": "In our tests on 11 semiconductors with no atom heavier than tellurium, r²SCAN's split-off energies were typically 5% under the measured ones (in Carrier and Wei, arXiv:cond-mat/0403409), while its gaps are usually too narrow, and its spin splittings have had only one test against measurement (Sakano et al., arXiv:1205.3005)."}, "notes": ["The bands, and so the gap, were made self-consistent with spin–orbit coupling, with no atom moved.", "The crystal has an inversion, which with time reversal keeps every level twofold, so no band's spins are split.", "The remaining notes are on the crystal's structure and ground state.", "The gap of a halide in r²SCAN+rVV10 is typically 25 to 35% too narrow, by our tests."], "values": {"r²SCAN_gap_without_the_coupling_eV": 5.44, "r²SCAN_gap_with_the_coupling_eV": 5.4, "valence_top_at": "Γ", "conduction_bottom_at": "Γ", "valence_spin_splitting_meV": 0, "valence_spin_splitting_coefficient_α_eV_Å": 0, "conduction_split_off_energy_eV": 0.052, "conduction_spin_splitting_meV": 0, "conduction_spin_splitting_coefficient_α_eV_Å": 0}, "measured": ["Measured: band gap 7.5 eV (estimate from optical spectroscopy)."], "structure": {"cell": {"a": 10.387}, "sites": [["Cs", "8c", 0.25, 0.25, 0.25], ["Li", "4a", 0, 0, 0], ["Y", "4b", 0.5, 0.5, 0.5], ["Cl", "24e", 0.2474, 0, 0]], "relaxed_in": "r²SCAN+rVV10", "starting_structure": "a measured one from the Crystallography Open Database"}, "ground_state": {"method": "r²SCAN+rVV10", "program": "dft", "energy_above_hull_meV_per_atom": 0, "magnetic_order": "none"}, "notes_on_the_results": {"notes": ["Without the coupling, the valence edge at Γ is a threefold level. With it, the second pair of levels there lies under 1 meV lower than the first, and the third 64 meV lower. The closest fit to one threefold level has a split-off energy of 64 meV. That doesn't count as a value, since without the coupling another level lies only 218 meV beyond it, and may be among those pairs.", "Without the coupling, the conduction edge at Γ is a threefold level. With it, the edge there is fourfold, counting spins, and a twofold level lies 52 meV higher, which is the split-off energy."]}, "run_times": {"this_property": ["r²SCAN single point, 2 runs (10 atoms): 5 s (5×5×5 k-mesh) and 6 s (3×3×3 k-mesh) on 4 vCPUs (AMD EPYC).", "r²SCAN single point with band energies, 2 runs (10 atoms, 3×3×3 k-mesh): 5 s (bands at 2 k-points) and 7 s (bands at 20 k-points) on 4 vCPUs (AMD EPYC).", "r²SCAN+SOC single point with band energies (10 atoms, 3×3×3 k-mesh, with a search for the band edges over many further k-points): 6 s on 16 vCPUs (AMD EPYC).", "Together these used 3.1 vCPU-minutes."]}}